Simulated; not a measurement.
{"compound": "Cr(C5H4Me)2", "formula": "C12H14Cr", "g_per_mol": 210.2, "ligands_with_charges_guessed_from_their_bond_lengths": {"C5H4Me": "Cc1cc[cH-]c1, bound by 5 C"}, "crystal": "The start is a measured structure (at 293 K, Benetollo et al., 1994, doi:10.1107/S0108270193013009; COD 2009883). As it's used here, it's in P2_1/c and is made of molecules, with 4 C12H14Cr in a primitive cell.", "method": "Plane-wave PAW DFT in VASP 6.6.1, at 520 eV, without spin–orbit coupling. rev-vdW-DF2 relaxed the crystal, with its cell and in its starting symmetry unless a mode at Γ proved clearly unstable, and the free molecule. r²SCAN-D4, r²SCAN+rVV10 and, in all but the dearest crystals, PBE0-D4 are single points on those structures. The compound is taken to stay this crystal and to evaporate whole: melting, other crystal forms, the loss of a ligand and decomposition weren't calculated, so a value doesn't show that it can be sublimed. Each molecule is in a cube that keeps it over 9 Å from its images, with a dipole correction. The crystal's k-mesh is 2×2×2 for its energies, in a primitive cell of 7.5×11.0×12.0 Å, and repeats over at least 10.5 Å for its relaxation. PBE0's exact exchange is cut off at 7 Å in both phases. No larger or smaller molecule was tried in the vapour. Every method shares rev-vdW-DF2's harmonic vibrations. The crystal has no thermal expansion or disorder, which overstates the entropy of sublimation and the pressure. The gas is ideal, with one conformer and any mirror image. Above its melting point the real pressure is the liquid's, which is lower. The vibrations come from finite differences, of 0.007 Å in the gas and 0.007 Å in the crystal, in a cell of 216 atoms at one k-point, with Phonopy and no dipole–dipole correction. Imaginary modes count as real, and none as under 8 cm⁻¹. By our own approximation, each group that can turn has a weak further spring, so that its entropy tends to a free rotor's and doesn't grow without limit.", "known_errors": ["In a check against measurements, rev-vdW-DF2 met our marks for enthalpies and temperatures, but missed our mark for changes between like compounds. They're mostly halides, carbonyls, cyclopentadienyls and β-diketonates, with no amide or alkoxide. Some vibrations, single points and gases' shapes were redone after its first scores.", "On 69 measured crystals the enthalpy's mean error was 13% in rev-vdW-DF2, 13% in r²SCAN-D4, 19% in r²SCAN+rVV10 and 11% in PBE0-D4, with biases of +8%, +3%, +17% and +3%. Part of that is the measurements', as two of one compound differ by 13% on average, in the 39 that have several. In rev-vdW-DF2 the change between 92 like pairs was off by 14 kJ/mol (81% of its mean size), with the right sign in 40 of the 53 changes of 10 kJ/mol or more.", "On 29, the kelvins at which a measured pressure is reached were off by 8%, 12%, 8% and 12%, in that order of methods, and the pressures by a mean 1.0, 1.6, 1.0 and 1.7 powers of ten. For the 16 metal-organics, hypothetical packings included, log10 of the calculated pressure over the measured one averaged +1.2, +1.9, +0.1 and +2.4, and 9 M(acac)3's entropies of sublimation were 12 to 20% too high, which r²SCAN+rVV10's high enthalpies offset.", "Hypothetical packings were off by 24% in 25 enthalpies and 15% in 6 temperatures, in rev-vdW-DF2. The worst temperature, ZrBr4's, was off by -44%.", "A second DFT program, our DFT code, repeated 44 early crystals' static energies on the same structures. It differed by a mean 1.5% in r²SCAN+rVV10, but was always lower in rev-vdW-DF2: by 4 to 7% for compounds with carbon, and by up to 18% for halides.", "In small crystals, 680 eV (six tested) or finer grids (five) moved the static energies by 0.6% at most. Another 3 Å on the least vacuum and the mesh's least repeat (eleven) moved them by up to 0.3%, or 2% in SbI3. A larger cell for the vibrations moved six crystals' entropies by up to 1.6%, and their lowest optical modes by up to 7%, but in 39 whose first cell had forces of over 0.04 eV/Å it moved the entropy by up to 6%, and in 17 of those a low mode by 10 to 58%. ", "For a random 30 early molecules of over 35 atoms, a longer search of the gas's shapes, from another seed, gained at most 0.6 kJ/mol (0.3% of the static energy). "], "spin": {"net_unpaired_electrons": "2", "about": "The lowest that was found in r²SCAN, for the molecule in its starting shape. It's held in both phases, with the crystal's molecules parallel.", "others_in_kJ_per_mol_above_it": {"4": 127, "0": 135}}, "sublimation": [{"change": "Cr(C5H4Me)2, crystal → Cr(C5H4Me)2, gas", "static_energy_kJ_per_mol": {"rev-vdW-DF2": 93.7, "r²SCAN-D4": 85.3, "r²SCAN+rVV10": 98.5, "PBE0-D4": 82.6, "range": "15.9 kJ/mol, 18% of their mean size"}, "enthalpy_at_298_K_kJ_per_mol": {"rev-vdW-DF2": 88.6, "r²SCAN-D4": 80.2, "r²SCAN+rVV10": 93.4, "PBE0-D4": 77.5, "range": "15.9 kJ/mol, 19% of their mean size"}, "entropy_at_298_K_and_1_bar_J_per_mol_K": 203, "zero_point_change_kJ_per_mol": -3.5}], "vapour_pressure_over_the_crystal": {"°C": [25, 75, 125], "log10_Pa": {"r²SCAN-D4": [1.6, 3.6, 5.1], "r²SCAN+rVV10": [-0.8, 1.6, 3.3], "PBE0-D4": [2.0, 5.4]}, "K_at_which_it_is_133_Pa_(1_Torr)": {"rev-vdW-DF2": 343, "r²SCAN-D4": 311, "r²SCAN+rVV10": 362, "PBE0-D4": 300, "range": "62 K, 19% of their mean size"}}, "parts_of_the_first_static_energy_kJ_per_mol": {"parting_the_rigid_molecules_in_rev-vdW-DF2": 95.2, "their_relaxing_in_the_gas_in_rev-vdW-DF2": -1.5, "the_D4_term_of_r²SCAN-D4": 53.4, "the_D4_term_of_PBE0-D4": 89.2}, "in_rev-vdW-DF2": {"mean_bonds_Å": {"measured": {"Cr–C": 2.158}, "relaxed_crystal": {"Cr–C": 2.15}, "gas": {"Cr–C": 2.151}}, "crystal": {"density_g_per_cm3": 1.446, "short_contacts_between_molecules_Å": {"C···H": 2.66, "H···H": 2.23, "C···C": 3.46, "Cr···C": 4.4}, "lowest_optical_modes_at_Γ_cm-1": "26 42 42 46 46 50 53 56 59 62 62 64", "space_group": "P2_1/c", "hall_symbol": "-P 2ybc", "cell_Å_and_degrees": [12.027, 7.541, 10.969, 90.0, 103.886, 90.0], "fractional_sites": "Cr 0.2969 0.9800 0.0867; C 0.1409 0.9040 0.2938; C 0.0755 0.2540 0.0308; C 0.3597 0.7213 0.1300; C 0.4282 0.8469 0.2157; C 0.3149 0.0530 0.9064; C 0.3780 0.1731 0.0007; C 0.2455 0.7277 0.1495; C 0.3551 0.9280 0.2860; C 0.1956 0.0700 0.9052; C 0.2957 0.2614 0.0559; C 0.2430 0.8542 0.2457; C 0.1838 0.1980 0.9971; H 0.0605 0.8696 0.2258; H 0.1423 0.8324 0.3820; H 0.1405 0.0471 0.3142; H 0.0106 0.1479 0.0143; H 0.0922 0.2934 0.1304; H 0.0369 0.3693 0.9738; H 0.3891 0.6349 0.0646; H 0.5189 0.8728 0.2264; H 0.3504 0.9652 0.8466; H 0.4702 0.1946 0.0247; H 0.1725 0.6493 0.0998; H 0.3788 0.0341 0.3550; H 0.1259 0.9933 0.8469; H 0.3141 0.3572 0.1324"}, "gas": {"Cr(C5H4Me)2": {"search": "The learned potential OrbMol-v2 relaxed 24 shaken starts, with any groups turned, and no other isomer tried. DFT relaxed the shape that it has in the crystal's start, and the potential's lowest. They ended within 0.3 kJ/mol. One ring was then turned halfway to its next atom and it was relaxed again, which gained under 0.3 kJ/mol, if anything.", "ligand_atoms_at_bonding_distance": "Cr has 10 C", "dipole_D_in_r²SCAN": 1.14, "symmetry_within_0.3_Å": {"symmetry_number": 2}, "lowest_modes_cm-1": "34 70 73 126 137 157 209 251 309 316 331 353", "structure_Å": "Cr -0.363 -0.001 0.046; C 2.533 0.802 1.478; C 2.095 -0.783 -2.060; C -1.208 1.346 1.424; C -1.130 0.027 2.005; C -1.591 -0.038 -1.663; C -1.512 -1.357 -1.082; C 0.137 1.782 1.167; C 0.262 -0.320 2.094; C -0.267 0.320 -2.094; C -0.142 -1.782 -1.167; C 1.040 0.760 1.583; C 0.622 -0.753 -1.792; H 2.859 1.423 0.629; H 2.977 1.232 2.392; H 2.956 -0.206 1.347; H 2.528 0.228 -2.037; H 2.625 -1.401 -1.319; H 2.301 -1.210 -3.056; H -2.113 1.922 1.250; H -1.965 -0.577 2.352; H -2.490 0.559 -1.792; H -2.342 -1.940 -0.690; H 0.428 2.726 0.709; H 0.666 -1.261 2.467; H 0.024 1.264 -2.554; H 0.261 -2.723 -0.796"}}}, "run_times": ["r²SCAN single point on a molecule, to choose its spin, in VASP, 3 runs (27 atoms): 78 to 186 s each on 16 vCPUs (AMD EPYC).", "rev-vdW-DF2 relaxation of a crystal and its cell in VASP (108 atoms): 1,270 s on 16 vCPUs (AMD EPYC).", "rev-vdW-DF2 force constants of a crystal by finite differences in VASP, 8 runs (216 atoms): 2,827 to 4,834 s each on 32 vCPUs (AMD EPYC, Intel Xeon).", "phonons and free energies from the force constants, in Phonopy (108 atoms): 5 s on 4 vCPUs (AMD EPYC).", "single points on a crystal, up to r²SCAN+rVV10, in VASP (108 atoms): 728 s on 16 vCPUs (AMD EPYC).", "single points on a crystal, up to PBE0, in VASP (108 atoms): 7,548 s on 32 vCPUs (Intel Xeon).", "rev-vdW-DF2 single point on a molecule in its crystal's shape, in VASP (27 atoms): 673 s on 16 vCPUs (AMD EPYC).", "a search of a molecule's shapes, with the learned potential OrbMol-v2 (27 atoms): 64 s on 8 vCPUs (Intel Xeon).", "rev-vdW-DF2 relaxation of a molecule in VASP, 3 runs (27 atoms): 1,161 to 3,495 s each on 16 vCPUs (AMD EPYC, Intel Xeon).", "rev-vdW-DF2 force constants of a molecule by finite differences in VASP (27 atoms): 2,705 s on 16 vCPUs (AMD EPYC).", "single points on a molecule, up to r²SCAN+rVV10, in VASP (27 atoms): 2,454 s on 16 vCPUs (AMD EPYC).", "single points on a molecule, up to PBE0, in VASP (27 atoms): 2,070 s on 16 vCPUs (AMD EPYC)."]}